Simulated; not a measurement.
{"formula": "Gd3Pt2Tl3", "space_group": "P-62m", "property": "electric field gradients and quadrupole couplings", "method": {"name": "r²SCAN", "program": "dft", "known_error": "These runs use the DFT code's usual PAW data, as the ground state did."}, "notes": ["The gradients are for atoms at rest. Vzz is the tensor's principal value of largest size. A coupling is the size of eQVzz/h, for the isotope's tabulated quadrupole moment Q (Stone, IAEA, INDC(NDS)-0833, 2021).", "Spin–orbit coupling is left out, which can move the gradients at and beside Gd, Pt and Tl. In our tests it moved some heavy elements' by next to nothing, and Bi's in Bi₂Se₃ by over half.", "The gradient at Gd is less sure than the known error says: in our tests on three metals, Gd's was 0.4 to 1.6 times the measured one.", "We haven't compared a gradient at Pt and Tl with measurement, so the known error doesn't cover it.", "The gradients are those of the magnetic state, whose order, uneven filling of the orbitals or slight distortion can give a site a gradient or an asymmetry that the structure's symmetry forbids. Where it makes a site's atoms differ, the largest is given. An NQR line leaves out the hyperfine field of that order, which would split it.", "The remaining notes are on the crystal's structure and ground state.", "r²SCAN can choose the wrong magnetic order in a metal."], "caution": "Some of these results are doubtful; see the notes after them.", "values": {"sites": {"Gd": {"Vzz_1e21_V_per_m2": 12.9, "asymmetry": 0.52, "isotope": "155Gd", "quadrupole_coupling_size_MHz": 395, "highest_NQR_line_MHz": 206}, "Pt": {"Vzz_1e21_V_per_m2": 24.7, "asymmetry": 0.01, "Vzz_axis": "along c"}, "Tl": {"Vzz_1e21_V_per_m2": -23.4, "asymmetry": 0.17}}}, "structure": {"cell": {"a": 7.819, "c": 3.674}, "sites": [["Gd", "3f", 0.42, 0, 0], ["Pt", "2d", "1/3", "2/3", 0.5], ["Tl", "3g", 0.7659, 0, 0.5]], "relaxed_in": "r²SCAN", "starting_structure": "a calculated one from the Alexandria database"}, "ground_state": {"method": "r²SCAN", "program": "dft", "energy_above_hull_meV_per_atom": 0, "magnetic_order": "antiferromagnetic"}, "notes_on_the_results": {"notes": ["By Löwdin's projections in the DFT code, Pt's d orbitals hold 9.01 electrons, and dxy + dx²−y² − (dxz + dyz)/2 − dz² is −0.01, with z along the axis of Vzz. These counts move charge from anions to cations, so they compare only between sites with like neighbours, and to about 0.03 electron. A positive imbalance makes Vzz more positive, but uneven p orbitals, which aren't counted, often outweigh it.", "The gradient at Pt is what is left of large parts that cancel.", "At Gd and Tl, a coarser mesh of k-points may change the gradient by up to a quarter, or by 0.04 × 10²¹ V/m² where it is small.", "The remaining notes are on the crystal's structure and ground state.", "A non-collinear magnetic order, of which none was calculated, is likely to be lower."]}, "run_times": {"this_property": ["r²SCAN single point with electric field gradients (16 atoms, 576 k-points, spin-polarised): 6.2 min on 16 vCPUs (Intel Xeon).", "r²SCAN single point with electric field gradients on a coarser k-mesh as a check (16 atoms, 245 k-points, spin-polarised): 1.8 min on 16 vCPUs (Intel Xeon).", "r²SCAN single point (16 atoms, 512 k-points, spin-polarised): 93 s on 16 vCPUs (AMD EPYC).", "Together these used 2.6 vCPU-hours."]}}